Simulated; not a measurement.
{"formula": "GaHfF5", "space_group": "C2/c", "property": "electric field gradients and quadrupole couplings", "method": {"name": "r²SCAN", "program": "dft", "known_error": "In our tests on 74 crystals, 83 quadrupole couplings of various elements lay typically 10% from the measured ones, and within 25% four times in five, though small ones can be far off."}, "notes": ["The gradients are for atoms at rest. Vzz is the tensor's principal value of largest size. A coupling is the size of eQVzz/h, for the isotope's tabulated quadrupole moment Q (Stone, IAEA, INDC(NDS)-0833, 2021). A site's number counts its element's sites in the structure's order.", "Spin–orbit coupling is left out, which can move the gradients at and beside Hf. In our tests it moved some heavy elements' by next to nothing, and Bi's in Bi₂Se₃ by over half.", "The remaining notes are on the crystal's structure and ground state.", "The gap of a halide in r²SCAN is typically 25 to 35% too narrow, by our tests."], "caution": "Some of these results are doubtful; see the notes after them.", "values": {"sites": {"Ga": {"Vzz_1e21_V_per_m2": -3.77, "asymmetry": 0.38, "Vzz_axis": "along b", "isotope": "69Ga", "quadrupole_coupling_size_MHz": 15.6, "highest_NQR_line_MHz": 7.97}, "Hf": {"Vzz_1e21_V_per_m2": 33.9, "asymmetry": 0.52, "isotope": "177Hf", "quadrupole_coupling_size_MHz": 2763, "highest_NQR_line_MHz": 575}, "F1": {"Vzz_1e21_V_per_m2": 7.42, "asymmetry": 0.22}, "F2": {"Vzz_1e21_V_per_m2": 5.37, "asymmetry": 0.29}, "F3": {"Vzz_1e21_V_per_m2": 2.98, "asymmetry": 0.93}}}, "structure": {"cell": {"a": 8.236, "b": 7.667, "c": 7.874, "beta": 101.73}, "sites": [["Ga", "4e", 0, 0.4652, 0.25], ["Hf", "4a", 0, 0, 0], ["F", "4e", 0, 0.9165, 0.25], ["F", "8f", 0.0661, 0.2351, 0.0988], ["F", "8f", 0.235, 0.0642, 0.5301]], "relaxed_in": "r²SCAN", "starting_structure": "a calculated one from the Alexandria database"}, "ground_state": {"method": "r²SCAN", "program": "dft", "energy_above_hull_meV_per_atom": 158, "magnetic_order": "none"}, "notes_on_the_results": {"notes": ["By Löwdin's projections, Ga's p orbital along the axis of Vzz holds 0.26 electrons, and the two across it 0.18 each on average. These counts move charge from anions to cations, so they compare only between sites with like neighbours, and to about 0.03 electron. In our tests an imbalance of under 0.2 electron followed the gradient poorly.", "Where the asymmetry is near 1, Vzz's sign and axis say little.", "The remaining notes are on the crystal's structure and ground state.", "The crystal's relaxation moved far from the starting structure."]}, "run_times": {"this_property": ["r²SCAN single point with electric field gradients (14 atoms, 192 k-points): 8 s on 16 vCPUs (AMD EPYC).", "r²SCAN single point (14 atoms, 192 k-points): 10 s on 16 vCPUs (AMD EPYC).", "Together these used 4.8 vCPU-minutes."]}}